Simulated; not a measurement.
{"formula": "TiPd4Al3", "space_group": "R-3m", "property": "electric field gradients and quadrupole couplings", "method": {"name": "r²SCAN", "program": "our DFT code", "known_error": "In our tests on 74 crystals, 83 quadrupole couplings of various elements lay typically 10% from the measured ones, and within 25% four times in five, though small ones can be far off."}, "notes": ["The gradients are for atoms at rest. Vzz is the tensor's principal value of largest size. A coupling is the size of eQVzz/h, for the isotope's tabulated quadrupole moment Q (Stone, IAEA, INDC(NDS)-0833, 2021). A site's number counts its element's sites in the structure's order."], "caution": "Some of these results are doubtful; see the notes after them.", "values": {"sites": {"Ti": {"Vzz_1e21_V_per_m2": 1.61, "asymmetry": 0.0, "isotope": "49Ti", "quadrupole_coupling_size_MHz": 9.61, "highest_NQR_line_MHz": 2.06}, "Pd1": {"Vzz_1e21_V_per_m2": 1.41, "asymmetry": 0.0, "isotope": "105Pd", "quadrupole_coupling_size_MHz": 22.5, "highest_NQR_line_MHz": 6.74}, "Pd2": {"Vzz_1e21_V_per_m2": -0.23, "asymmetry": 0.0, "isotope": "105Pd", "quadrupole_coupling_size_MHz": 3.62, "highest_NQR_line_MHz": 1.09}, "Al1": {"Vzz_1e21_V_per_m2": 0.47, "asymmetry": 0.0, "Vzz_axis": "along c (towards a neighbouring Pd)", "isotope": "27Al", "quadrupole_coupling_size_MHz": 1.66, "highest_NQR_line_MHz": 0.498}, "Al2": {"Vzz_1e21_V_per_m2": -0.45, "asymmetry": 0.0, "Vzz_axis": "along c (towards a neighbouring Pd)", "isotope": "27Al", "quadrupole_coupling_size_MHz": 1.61, "highest_NQR_line_MHz": 0.482}}}, "structure": {"cell": {"a": 4.361, "c": 21.278}, "sites": [["Ti", "3a", 0, 0, 0], ["Pd", "6c", 0, 0, 0.1259], ["Pd", "6c", 0, 0, 0.3741], ["Al", "3b", 0, 0, 0.5], ["Al", "6c", 0, 0, 0.2494]], "relaxed_in": "r²SCAN", "starting_structure": "a calculated one from the Alexandria database"}, "ground_state": {"method": "r²SCAN", "program": "our DFT code", "energy_above_hull_meV_per_atom": 35, "magnetic_order": "none"}, "notes_on_the_results": {"notes": ["By Löwdin's projections, Al1's p orbital along the axis of Vzz holds 0.74 electrons, and the two across it 0.76 each on average; Al2's p orbital along the axis of Vzz holds 0.84 electrons, and the two across it 0.80 each on average. These counts move charge from anions to cations, so they compare only between sites with like neighbours, and to about 0.03 electron. In our tests an imbalance of under 0.2 electron followed the gradient poorly.", "The gradient at Pd1 and Pd2 is what is left of large parts that cancel. In our repeats of gradients over 0.3 × 10²¹ V/m² that passed our other checks, our DFT code's and VASP's sizes differed by over a quarter at 3 of 36 sites of Pd and 12 of 55 of Pt.", "At Ti, Pd1 and Pd2, a coarser mesh of k-points may change the gradient by up to a quarter, or by 0.04 × 10²¹ V/m² where it is small."]}, "run_times": {"this_property": ["Our DFT code, r²SCAN single point with electric field gradients (8 atoms, 4,000 k-points): 12 s on 16 vCPUs (AMD EPYC).", "Our DFT code, r²SCAN single point with electric field gradients (8 atoms, 1,728 k-points): 25 s on 4 vCPUs (AMD EPYC).", "Our DFT code, r²SCAN single point (8 atoms, 864 k-points): 18 s on 4 vCPUs (AMD EPYC).", "Together these used 6.1 vCPU-minutes."]}}